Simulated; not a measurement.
{"formula": "Cs2Hg2MnCl4", "space_group": "I4/mmm", "property": "refractive index and optical absorption", "method": {"name": "r²SCAN+rVV10 by independent particles, moved to HSE06's gap, without excitons, local fields, phonons or spin–orbit coupling", "program": "dft", "known_error": "We have no test on magnets, and in our tests on 54 other crystals with direct gaps over 1.2 eV, it missed the refractive index measured below the gap by 3% on average."}, "notes": ["In a magnet one shift for all transitions is crude, and those within an ion's own shell, which colour many such crystals, are missing. If p, d or f levels of Hg form a band edge, spin–orbit coupling mixes them, which can brighten a weak or forbidden transition, though not one that parity forbids.", "Spin–orbit coupling, which is left out, narrows the band gap by an estimated 0.10 eV, and may move the onsets by as much.", "The onsets share the error of HSE06's gap. We have no test on such magnets, and in our tests on 44 magnetic insulators of 3d metals HSE06 missed the measured gap by 0.7 eV on average.", "The remaining notes are on the crystal's structure and ground state.", "Without a U, the gap in r²SCAN+rVV10 of a compound with moments on an open d shell can be several times too narrow.", "With spin–orbit coupling a gap in r²SCAN+rVV10 is usually too narrow, so it needn't be nearer the real one than the gap without.", "r²SCAN+rVV10 can choose the wrong magnetic order, or give one to a crystal that really has none."], "values": {"refractive_index_at_long_wavelengths": 2.05, "electronic_permittivity": 4.22, "refractive_index_at_589_nm": 2.19, "refractive_index_at_589_nm_by_polarisation": {"across c": 2.05, "along c": 2.44}, "birefringence_at_long_wavelengths": 0.252, "birefringence_at_589_nm": 0.39, "abbe_number": null, "onset_of_direct_absorption_at_1_per_μm_eV": 2.75, "onset_above_band_gap_eV": 0.42, "onset_of_direct_absorption_at_10_per_μm_eV": 3.5, "direct_absorption_at_589_nm_per_μm": 0, "efficiency_of_an_ideal_solar_cell_0.5_μm_thick_by_direct_absorption_percent": 7.6}, "structure": {"cell": {"a": 7.805, "c": 8.816}, "sites": [["Cs", "4d", 0, 0.5, 0.25], ["Hg", "4e", 0, 0, 0.327], ["Mn", "2a", 0, 0, 0], ["Cl", "8h", 0.2226, 0.2226, 0]], "relaxed_in": "r²SCAN+rVV10", "starting_structure": "a calculated one from the Alexandria database"}, "ground_state": {"method": "r²SCAN+rVV10", "program": "dft", "energy_above_hull_meV_per_atom": 86, "magnetic_order": "antiferromagnetic"}, "notes_on_the_results": {"notes": ["Every transition is moved up by 0.79 eV, which makes the least direct gap 2.47 eV, as in HSE06. The band gap in HSE06 is 2.33 eV, and without phonons nothing is absorbed between the two.", "The transition across r²SCAN+rVV10's least direct gap is forbidden or nearly so: its Kane energy 2|p|²/m is under 0.01 eV. The first transition at that point whose mean Kane energy is 1 eV or more lies 0.32 eV higher.", "The polarisations' onsets lie close together: their spread, from where one reaches 1 per μm to where all do, is 0.07 eV.", "Up to 9 eV, the mean ε₂, smoothed by 0.1 eV, has peaks of 5.6 at 3.8 eV, 2.5 at 5.0 eV and 4.2 at 6.2 eV.", "The mean index rises by 0.1628 from 656 to 486 nm, for an Abbe number of 7.3, which doesn't count, since the crystal absorbs at or near those wavelengths.", "Sunlight (AM1.5G) offers 8.5 mA/cm² above the band gap of 2.33 eV, of which a film 500 nm thick on a mirror, with no reflection at its front, absorbs 4.1 by direct transitions. With only the radiative loss of a perfect absorber with that gap, a film's efficiency would be 7.6%."]}, "run_times": {"this_property": ["HSE06 single point with band energies (18 atoms, 3×3×3 k-mesh, bands at 5 k-points, spin-polarised): 62 s on 16 vCPUs (Intel Xeon).", "r²SCAN+rVV10 single point with independent-particle optics (18 atoms, 96 k-points, 48-point k-mesh for the optics, 205 bands, k·p interpolation between the k-points, spin-polarised): 2.0 min on 16 vCPUs (Intel Xeon).", "r²SCAN+rVV10 single point with independent-particle optics (18 atoms, 96 k-points, 1 k-point for the optics, 44 empty bands, spin-polarised): 65 s on 16 vCPUs (Intel Xeon).", "Together these used 66 vCPU-minutes."]}}